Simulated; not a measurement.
{"formula": "LaMnAuGe2", "space_group": "I-4m2", "property": "Mössbauer parameters", "of": {"nucleus": "197Au"}, "method": {"name": "r²SCAN", "program": "dft", "known_error": "Those of linear gold(I) were 11 to 38% too small, and those of square-planar gold(III) up to 1.9 mm/s off, most of all where the measured one is near zero. These runs use the DFT code's usual PAW data, as the ground state did."}, "notes": ["The hyperfine field rests on the calculated magnetic order, leaves out its orbital and dipolar parts, which can be as large, and isn't given as a value. It has hardly been tested at this nucleus, and may be several times off.", "Spin–orbit coupling is left out, which can move the gradients at and beside Au. In our tests it moved some heavy elements' by next to nothing, and Bi's in Bi₂Se₃ by over half.", "The gradients are those of the magnetic state, whose order, uneven filling of the orbitals or slight distortion can give a site a gradient or an asymmetry that the structure's symmetry forbids.", "The remaining notes are on the crystal's structure and ground state.", "r²SCAN can give a metal moments that are too large, or that the real one lacks, and can choose the wrong order."], "values": {"sites": {"Au": {"isomer_shift_mm_per_s": null, "quadrupole_splitting_mm_per_s": 0.02, "Vzz_1e21_V_per_m2": 0.23, "asymmetry": 0, "Vzz_axis": "along c", "contact_hyperfine_field_T": null}}}, "structure": {"cell": {"a": 4.323, "c": 10.867}, "sites": [["La", "2a", 0, 0, 0], ["Mn", "2c", 0, 0.5, 0.25], ["Au", "2d", 0, 0.5, 0.75], ["Ge", "4e", 0, 0, 0.384]], "relaxed_in": "r²SCAN", "starting_structure": "a calculated one from the Open Quantum Materials Database"}, "ground_state": {"method": "r²SCAN", "program": "dft", "energy_above_hull_meV_per_atom": 0, "magnetic_order": "ferromagnetic"}, "notes_on_the_results": {"notes": ["The parameters are for atoms at rest. Velocities are for the γ ray of 77.3 keV. The splitting has the sign of eQVzz, for the ground level's tabulated quadrupole moment Q of +547 mb (Stone, IAEA, INDC(NDS)-0833, 2021).", "At Au the isomer shift comes out as +2.25 mm/s.", "At Au the calculation gives a contact hyperfine field of −26.4 T, counted as positive along the crystal's net spin moment.", "By Löwdin's projections in the DFT code, Au's d orbitals hold 9.58 electrons, and dxy + dx²−y² − (dxz + dyz)/2 − dz² is +0.01, with z along the axis of Vzz. These counts move charge from anions to cations, so they compare only between sites with like neighbours, and to about 0.03 electron. A positive imbalance makes Vzz more positive, but uneven p orbitals, which aren't counted, often outweigh it.", "The isomer shift is against a source in Pt, from the density at the nucleus by a straight line that is fitted to the measured shifts of 12 sites. It misses those by nearly a fifth of their range, so the shift isn't given as a value."]}, "run_times": {"this_property": ["r²SCAN single point with electric field gradients (5 atoms, 4,000 k-points, spin-polarised): 3.4 min on 4 vCPUs (Intel Xeon).", "r²SCAN single point with electric field gradients on a coarser k-mesh as a check (5 atoms, 1,944 k-points, spin-polarised): 3.1 min on 4 vCPUs (Intel Xeon).", "r²SCAN single point (5 atoms, 864 k-points, spin-polarised): 78 s on 4 vCPUs (AMD EPYC).", "Together these used 31 vCPU-minutes."]}}